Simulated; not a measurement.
{"formula": "FeTaTe3", "space_group": "P2_1/m", "property": "lattice thermal conductivity", "of": {"temperature_K": 600}, "method": {"name": "the phonons' Boltzmann equation with three-phonon, four-phonon and isotope scattering but none by electrons or spins, and wave-like tunnelling between branches, on forces from r²SCAN+rVV10", "program": "The DFT code, phono3py 4.13 and FourPhonon 1.3, with our own scripts for the force constants", "known_error": "In our test of r²SCAN+rVV10 near 300 K on 14 crystals of layers or chains, and none of molecules, it was typically a factor of 1.4 from the measured value, and mostly too high. None of those was a metal or a magnet, or held hydrogen."}, "notes": ["The crystal is taken as perfectly ordered, and any mixing of its elements on one kind of site, as in a solid solution, would usually lower the conductivity, and greatly if their masses differ widely.", "The conductivity is a mean over directions, for the perfect lattice as it is at 0 K, whether or not that survives to this temperature.", "The force constants were fitted to the forces in 142 randomly displaced supercells, without the long-range forces of Born charges, for which the crystal's gap in r²SCAN+rVV10 is too narrow.", "Across weak bonds the value is the least sure: in three layered crystals, other random supercells moved it by 11 to 24%, and the ratio of the best direction to the worst by up to 37%.", "The forces are those of the antiferromagnetic state that was calculated, at 0 K. Heat that the spins carry is left out, and so is their scattering of phonons. That scattering would lower the lattice's part, above all where the spins are disordered. In our test at 300 K, MnF₂, MnO and MnTe, and NiO and Fe₂O₃ with a U, came out at 0.7 to 1.4 times their measured conductivities, but Cr₂O₃ at 3.4 times.", "The strongest bonds set the cubic forces' share, which says little of a loosely held atom.", "The carriers' medians are weighted by the heat that each mode carries, and that of the free path needn't be the product of the other two. These medians follow whichever modes still carry the heat, so more scattering can raise them.", "The carriers' speed along a direction is only its part that way, and the figures that name no direction are of the mean.", "Branches are counted from the lowest at each wavevector.", "The phonons' mesh has 1,071 wavevectors, and a listed mode's share of the heat is that of all its equivalent wavevectors together. The modes nearest Γ also stand for the longer waves that the mesh misses, so their shares, and those of the lowest frequencies, depend on the mesh.", "Tunnelling between branches is in the conductivity, and is left out of the shares of the heat and of the medians.", "The grains' walls are taken to scatter every phonon. The values by axis within one grain have the bulk crystal's tunnelling.", "As calculated, the crystal has no gap, or one of under 0.1 eV. Heat that electrons carry, which is most of a good metal's, is left out, and so is their scattering of phonons.", "An element's sites are numbered in the order in which the structure lists them.", "The heat capacity and the diffusivity too are the vibrations' alone.", "Wavevectors q are in the reciprocal axes of the conventional cell.", "The values leave out spin–orbit coupling.", "The remaining notes are on the crystal's structure and ground state.", "r²SCAN's large moments can open a gap in a chalcogenide or pnictide of Fe, Co or Ni that is really a metal, as FeSe is, though a real gap may also be over twice as wide.", "r²SCAN+rVV10 can choose the wrong magnetic order, or give one to a crystal that really has none."], "values": {"conductivity_W_per_m_K": 2.1, "conductivity_by_axis_W_per_m_K": {"a": 0.79, "b": 3.6, "c": 2.3}, "principal_conductivities_W_per_m_K": [0.52, 2.3, 3.6], "isotopically_pure_conductivity_W_per_m_K": 2.1, "conductivity_in_100_nm_grains_W_per_m_K": 1.6, "conductivity_by_axis_within_one_100_nm_grain_W_per_m_K": {"a": 0.52, "b": 2.9, "c": 1.6}, "frequency_below_which_heat_is_carried_in_100_nm_grains_cm-1": {"50%": 42, "90%": 80}, "percent_of_heat_by_the_lowest_three_branches_in_100_nm_grains": 66, "lattice_thermal_diffusivity_mm2_per_s": 1.4, "isochoric_heat_capacity_MJ_per_m3_K": 1.53, "heat_carriers": {"median_free_path_nm": 22, "median_speed_km_per_s": 1.6, "median_lifetime_ps": 13, "percent_of_heat_capacity_that_carries_half_the_heat": 1.9}, "heat_carriers_along_the_best_direction": {"median_speed_km_per_s": 1.3, "median_lifetime_ps": 9.1, "percent_of_heat_capacity_that_carries_half_the_heat": 2.5}, "heat_carriers_along_the_worst_direction": {"median_speed_km_per_s": 0.91, "median_lifetime_ps": 39, "percent_of_heat_capacity_that_carries_half_the_heat": 0.16}, "frequency_below_which_heat_is_carried_cm-1": {"50%": 35, "90%": 73}, "percent_of_heat_by_frequency_cm-1": {"0 to 10": 5, "10 to 20": 19, "20 to 30": 18, "30 to 40": 16, "40 to 50": 12, "50 to 60": 10, "60 to 70": 7, "70 to 80": 5, "80 to 90": 2, "90 to 100": 1, "over 100": 4}, "percent_of_heat_by_branch": {"1": 24, "2": 22, "3": 27, "4": 9, "5": 6, "6": 3, "7 to 30": 9}, "modes_that_carry_the_most_heat": [{"branch": 3, "at": "q = (0, 0, 1/7)", "equivalent_wavevectors": 2, "frequency_cm-1": 17, "speed_km_per_s": 3.6, "lifetime_ps": 67, "percent_of_heat": 2.1}, {"branch": 3, "at": "q = (1/9, 1/17, −1/9)", "equivalent_wavevectors": 4, "frequency_cm-1": 21, "speed_km_per_s": 3.0, "lifetime_ps": 34, "percent_of_heat": 1.4}, {"branch": 3, "at": "q = (0, 1/17, 0)", "equivalent_wavevectors": 2, "frequency_cm-1": 16, "speed_km_per_s": 3.0, "lifetime_ps": 54, "percent_of_heat": 1.4}, {"branch": 3, "at": "q = (1/9, 0, −1/9)", "equivalent_wavevectors": 2, "frequency_cm-1": 14, "speed_km_per_s": 3.3, "lifetime_ps": 50, "percent_of_heat": 1.4}, {"branch": 3, "at": "q = (0, 1/17, 1/7)", "equivalent_wavevectors": 4, "frequency_cm-1": 23, "speed_km_per_s": 3.2, "lifetime_ps": 27, "percent_of_heat": 1.3}, {"branch": 3, "at": "q = (1/9, 1/17, 2/63)", "equivalent_wavevectors": 4, "frequency_cm-1": 19, "speed_km_per_s": 2.6, "lifetime_ps": 41, "percent_of_heat": 1.3}, {"branch": 2, "at": "q = (0, 1/17, 0)", "equivalent_wavevectors": 2, "frequency_cm-1": 10, "speed_km_per_s": 2.0, "lifetime_ps": 99, "percent_of_heat": 1.1}, {"branch": 2, "at": "q = (1/9, 0, 2/63)", "equivalent_wavevectors": 2, "frequency_cm-1": 8, "speed_km_per_s": 1.8, "lifetime_ps": 120, "percent_of_heat": 1.1}], "heat_capacity_weighted_anharmonic_linewidth_percent_of_frequency": 2.5, "cubic_forces_at_classical_thermal_displacements_percent_of_harmonic": 26, "four_phonon_percent_of_heat_carrying_phonons_scattering": 7, "tunnelling_percent_of_conductivity": 3}, "structure": {"cell": {"a": 7.625, "b": 3.692, "c": 10.415, "beta": 114.09}, "sites": [["Fe", "2e", 0.0342, 0.25, 0.402], ["Ta", "2e", 0.9607, 0.25, 0.8008], ["Te", "2e", 0.2285, 0.25, 0.6783], ["Te", "2e", 0.3239, 0.25, 0.3387], ["Te", "2e", 0.7865, 0.25, 0.0005]], "relaxed_in": "r²SCAN+rVV10", "starting_structure": "a calculated one from the Materials Project"}, "ground_state": {"method": "r²SCAN+rVV10", "program": "dft", "energy_above_hull_meV_per_atom": 0, "magnetic_order": "antiferromagnetic"}, "notes_on_the_results": {"notes": ["The direction of the lowest principal value lies 1° from the normal to b and c.", "The conductivity would be 9% higher without four-phonon scattering, and 4% lower in the relaxation-time approximation.", "Our own correction for the longest sound waves, which phono3py's mesh samples poorly, gives 9% of the conductivity.", "Tunnelling isn't calculated again for the mean values without four-phonon scattering, with one isotope of each element and in grains, but is held at 0.07 W/(m K).", "By the fitted force constants, the lowest optical mode at Γ is 49 cm⁻¹, moving the atoms mostly along a, with 58% of its kinetic energy on Te (29% on Te2 and 20% on Te1) and 33% on Ta; and the lowest mode of the waves that double the cell, at q = (1/2, 0, 0), is 20 cm⁻¹, moving the atoms mostly along c, with 60% of its kinetic energy on Te (25% on Te1 and 22% on Te3), 30% on Ta and 10% on Fe. Under 40 cm⁻¹ the fit can be off by tens of cm⁻¹, and can hide a weak instability.", "A separate calculation of its harmonic spectrum, by frozen waves, found no imaginary mode at its own wavevectors."]}, "run_times": {"this_property": ["Drawing of randomly displaced supercells: 1 s on 4 vCPUs (Intel Xeon).", "r²SCAN+rVV10 single point, 146 runs (spin-polarised): from 44 s (30 atoms, 3×3×3 k-mesh) to 4.0 min (50 atoms, 40 k-points) on 16 vCPUs, summing to 3.8 h.", "phono3py and FourPhonon, phonon Boltzmann transport with three-phonon scattering and randomly sampled four-phonon processes, after a fit of force constants to given forces (10 atoms, 1,071 three-phonon q-points): 5.4 min on 16 vCPUs (Intel Xeon).", "Together these used 62 vCPU-hours."]}}